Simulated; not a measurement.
{"formula": "KFe3(SeO4)2(OH)6", "space_group": "R-3m", "property": "lattice thermal conductivity", "of": {"temperature_K": 300}, "method": {"name": "the phonons' Boltzmann equation with three-phonon, four-phonon and isotope scattering but none by spins, and wave-like tunnelling between branches, on forces from r²SCAN+U", "program": "The DFT code, phono3py 4.13 and FourPhonon 1.3, with our own scripts for the force constants", "known_error": "Our test against measurement left out runs that failed such a check."}, "notes": ["An element's sites are numbered in the order in which the structure lists them.", "Wavevectors q are in the reciprocal axes of the conventional cell.", "The remaining notes are on the crystal's structure and ground state.", "In our tests on oxides, the gap in r²SCAN with a U missed measured ones by 0.5 eV on average, and was about as often too wide as too narrow.", "r²SCAN+U can choose the wrong magnetic order, or give one to a crystal that really has none."], "caution": "Some of these results are doubtful; see the notes after them.", "values": {"conductivity_W_per_m_K": null}, "structure": {"cell": {"a": 7.427, "c": 17.516}, "sites": [["K", "3a", 0, 0, 0], ["Fe", "9d", 0.5, 0, 0.5], ["H", "18h", 0.1383, 0.8617, 0.55], ["Se", "6c", 0, 0, 0.312], ["O", "6c", 0, 0, 0.4052], ["O", "18h", 0.121, 0.879, 0.7199], ["O", "18h", 0.1258, 0.8742, 0.1393]], "relaxed_in": "r²SCAN+U (U = 2.5 eV on Fe)", "starting_structure": "a measured one from the Crystallography Open Database"}, "ground_state": {"method": "r²SCAN+U", "program": "dft", "energy_above_hull_meV_per_atom": 0, "magnetic_order": "ferrimagnetic", "kind_of_order_is_decided_in_this_method": false}, "notes_on_the_results": {"notes": ["The conductivity isn't settled, since the mesh of phonons is too coarse for it.", "The solution itself came to 2.37 W/(m K), as a mean over directions. That and the figures below may be far off, and count as no values. The force constants were fitted to the forces in 54 randomly displaced supercells, with Born charges found by perturbation theory with PBEsol+U, on the crystal as relaxed in that, with a U of 3.5 eV on Fe.", "By direction, the solution came to 2.69 W/(m K) in the plane of a and b, and 1.71 along c. These values by direction aren't settled, since the mesh of phonons is too coarse for them.", "The forces are those of the ferrimagnetic state that was calculated, at 0 K. Its spins then have less symmetry than the crystal, so the fit averages the force constants over their domains, and misses the harmonic forces by 0.7%. Heat that the spins carry is left out, and so is their scattering of phonons. That scattering would lower the lattice's part, above all where the spins are disordered. In our test at 300 K, MnF₂, MnO and MnTe, and NiO and Fe₂O₃ with a U, came out at 0.7 to 1.4 times their measured conductivities, but Cr₂O₃ at 3.4 times.", "The heat capacity is 2.48 MJ/(m³ K). In displacements as large as classical thermal motion's, the cubic forces are 18% of the harmonic ones. The strongest bonds set that figure, which says little of a loosely held atom. Over all the modes, most of which carry little heat, the phonons' widths are on average 5.5% of their frequencies, and would be 1.9% without four-phonon scattering. Four-phonon collisions make 19% of the scattering of those that carry the heat.", "Half of the heat is carried by phonons below 61 cm⁻¹, and nine tenths below 157, in a spectrum that reaches 3587 and whose widest gap runs from 1052 to 3536. Half is carried by free paths of over 26 nm, in modes that hold 0.48% of the heat capacity. Half is carried by phonons that are faster than 2.7 km/s, and half by those that live longer than 7.5 ps. These medians follow whichever modes still carry the heat, so more scattering can raise them.", "By frequency, in steps of 50 cm⁻¹ from zero, the shares of the heat are 39, 43, 8, 2, 2 and 2%, with 5% above 300. By branch, counted from the lowest at each wavevector, the first 6 carry 24, 25, 28, 4, 1 and 1%, and the other 72 together 17%.", "These are the 8 modes with the largest shares of the heat on this mesh of 225 wavevectors, each with its number of equivalent wavevectors, its frequency, speed and lifetime, and their joint share: branch 3 at q = (1/5, 0, 0), ×6, 61 cm⁻¹, 4.9 km/s, 8.9 ps, 8.8%; branch 2 at q = (1/5, 0, 0), ×6, 36 cm⁻¹, 3.0 km/s, 24 ps, 8.7%; branch 1 at q = (1/5, 0, 0), ×6, 32 cm⁻¹, 3.0 km/s, 14 ps, 5.2%; branch 3 at q = (1/5, 0, 1/3), ×6, 65 cm⁻¹, 4.5 km/s, 7.5 ps, 5.0%; branch 3 at q = (0, 1/5, 1/3), ×6, 66 cm⁻¹, 4.5 km/s, 6.3 ps, 4.2%; branch 3 at q = (0, 0, 1/3), ×2, 25 cm⁻¹, 3.8 km/s, 35 ps, 4.0%; branch 1 at q = (1/5, 0, 1/3), ×6, 35 cm⁻¹, 2.7 km/s, 17 ps, 4.0%; branch 1 at q = (0, 1/5, 1/3), ×6, 34 cm⁻¹, 2.6 km/s, 13 ps, 3.0%. The modes nearest Γ also stand for the longer waves that the mesh misses, so their shares, and those of the lowest frequencies, depend on the mesh. The four-phonon rates are sampled at random, so the lifetime and share of a mode that is scattered mostly that way can be far off.", "It would be 27% higher without four-phonon scattering, the same with one isotope of each element, and the same by relaxation times, which treat every collision as resisting the flow. Tunnelling between modes gives 17% of it, or 0.41 W/(m K), which is left out of the shares of the heat above. Our own correction for the longest sound waves, which phono3py's mesh samples poorly, gives 17% of the conductivity. In grains of 100 nm, whose walls scatter every phonon, it is 1.87 W/(m K), or 79% as much. That includes 0.41 W/(m K) of tunnelling, which was calculated again with the walls' scattering added to the modes' widths. Of the heat in those grains, tunnelling aside, half is carried below 62 cm⁻¹ and nine tenths below 217, and the lowest three branches carry 70%. Tunnelling isn't calculated again for the mean values without four-phonon scattering and with one isotope of each element, but is held at 0.41 W/(m K).", "By the fitted force constants, the lowest optical mode at Γ is 103 cm⁻¹, with 58% of its kinetic energy on K, 23% on Fe and 13% on O; and the lowest mode of the waves that double the cell, at q = (1/2, 0, 1/2), is 62 cm⁻¹, moving the atoms mostly perpendicular to c, with 41% of its kinetic energy on O (24% on O2 and 15% on O3), 31% on Fe, 15% on Se and 12% on K. A mode can be low because its atoms are heavy, so these shares needn't show which atom is held most loosely.", "At 300 K its phonons are strongly damped. Heat then also shifts their frequencies, which is left out, and can change the value by a third or more. The widths and the four-phonon share may be too high, and the conductivity too low, since the crystal has stiff bonds, with phonons up to 3587 cm⁻¹, and where such bonds swing, as in a molecular ion, this method can overstate four-phonon scattering. Hydrogen's zero-point motion is large, and its effect on the force constants is left out. In our test, r²SCAN gave LiH 1.5 times its measured conductivity, and NaH 3 times a pressed pellet's.", "A separate calculation of its harmonic spectrum, by frozen waves, found no imaginary mode at its own wavevectors.", "The remaining notes are on the crystal's structure and ground state.", "The magnetic order is undecided, since the lowest states are too close to rank with confidence.", "The gap depends on the order: in r²SCAN+U and on the same k-points, another state, with opposed spins and no net moment, has a gap that is 0.34 eV wider.", "A non-collinear magnetic order, of which none was calculated, is likely to be lower.", "In its magnetic order, a distortion shifts atoms by up to 0.01 Å, which is averaged out in the structure that is given."]}, "run_times": {"this_property": ["Drawing of randomly displaced supercells: 2 s on 4 vCPUs (AMD EPYC).", "r²SCAN+U single point, 58 runs (spin-polarised): from 11 s (78 atoms, 4 k-points) to 43 s (130 atoms, 4 k-points) on 16 vCPUs, summing to 21 min.", "PBEsol+U single point (26 atoms, 36 k-points, spin-polarised): 18 s on 4 vCPUs (AMD EPYC).", "PBEsol+U single point (26 atoms, 5×5×5 k-mesh, spin-polarised): 14 s on 16 vCPUs (AMD EPYC).", "PBEsol+U relaxation (26 atoms, 36 k-points, spin-polarised, 7 steps): 15 s on 16 vCPUs (AMD EPYC).", "PBEsol+U single point with band energies, 2 runs (26 atoms, 5×5×5 k-mesh, spin-polarised): 19 s (bands at 36 k-points) and 26 s (bands at 80 k-points) on 16 vCPUs (AMD EPYC).", "PBEsol+U DFPT permittivity and Born charges with their ground state (26 atoms, 60 k-points, further k-points of its own for the field's response, spin-polarised): 67 s on 16 vCPUs (AMD EPYC).", "phono3py and FourPhonon, phonon Boltzmann transport with three-phonon scattering and randomly sampled four-phonon processes, after a fit of force constants to given forces (26 atoms, 225 three-phonon q-points): 3.3 min on 16 vCPUs (AMD EPYC).", "Together these used 7.1 vCPU-hours."]}}